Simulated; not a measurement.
{"property": "capture of carriers at a defect's level", "host": "SiGe, ordered as zinc blende (the real alloy is random)", "formula": "SiGe", "space_group": "F-43m", "defect": "Ag on a site of Si", "symbol": "Ag_Si", "level": "(-1/-2)", "series": ["Capture at the levels of Ag_Si in SiGe, ordered as zinc blende (the real alloy is random)", "Capture at the (-1/-2) level of Ag_Si in SiGe, ordered as zinc blende (the real alloy is random), alone and with a neighbouring defect", "Capture at the (-1/-2) level of defects on a site of Si in SiGe, ordered as zinc blende (the real alloy is random)", "Capture at the (-1/-2) level of Ag on a group-IV site, in several hosts"], "method": "Every value is calculated by DFT, and not measured, in our plane-wave PAW DFT code. Each is under its method's name: the screened hybrid HSE06; DD-r²SCAN, which is r²SCAN with a share of 1/ε∞ = 0.081 of unscreened exact exchange; the middle-range hybrid HISS; or plain r²SCAN, whose gap is too narrow. The cell has 216 sites, on r²SCAN's lattice, with a shifted 2×2×2 k-mesh and smooth cutoffs centred on 360 eV (HSE06 and HISS) and 420 eV (DD-r²SCAN and r²SCAN). The defect's runs and the band edges take large frozen cores for Ge. Each charge's start came from a search of many sites, shapes and spins in r²SCAN and HSE06. HSE06 relaxed those starts. To find two states that a downhill path joins, one charge's structure is then given the other charge and relaxed. Each method relaxed both states at those spins, and followed each along the line through the minima, with closed shells kept unpolarised. Lower electronic states were searched for at both minima's structures, and not at the other points. The points take a looser SCF tolerance than the default, which moved a test's energy by under 0.2 meV. Where the carrier leaves its orbital on the defect, the difference of the two curves is extended as a straight line. Levels have Kumagai and Oba's correction (Phys. Rev. B 89, 195205), and count from that method's own band edges. Cross-sections follow Alkauskas, Yan and Van de Walle (Phys. Rev. B 90, 075202), on each method's anharmonic curves. All take HSE06's electron–phonon coupling with the bands within 26 meV of the edge, uncorrected for the cell's charge, and a point charge's Sommerfeld factor at HSE06's harmonic mean mass. That analysis is by our own code. There is no spin–orbit coupling, dispersion term, vibrational entropy or narrowing of the gap by vibrations.", "lab_check": {"result": "This kind missed most of the marks that were set before it was compared with measurements. Only its levels passed. The figures are HSE06's, mostly for Si, Ge and GaN, and no gate oxide or silicon nitride was checked.", "levels": "Passed in HSE06 and DD-r²SCAN, and missed in the other two. 55 of 57 were found, and missed by 0.13 eV on average (10% of the gap), and by up to 0.67. DD-r²SCAN's missed by 0.13, HISS's by 0.18 and r²SCAN's by 0.28. Differences within a host missed by 0.14 eV, which is 90% of their mean size, though those over 0.2 eV had the right sign in 93% of pairs. The only three in oxides (Ga₂O₃ and ZnO) were all about 0.4 eV too shallow (34 to 71% of their depth). HSE06's gaps of GaN and AlN are 8% too narrow, and the other hybrids' 5 to 16% too wide. Oxides' gaps may be further off.", "relaxation_energies": "Missed. 20 were too large by 0.17 eV on average (53% of the measured mean), as an offset and not a factor, and the other hybrids' were larger still. In GaN about 0.07 eV of that comes from how the measured ones are defined. Changes within a host were good to 28%, and those over 0.1 eV had the right sign in 96% of pairs. Ten phonon energies were 37% too low, largely as they leave out the ions beyond the cell.", "light": "Missed. All 16 energies were too low, by 0.45 eV on average (17%; DD-r²SCAN's missed by 12% and HISS's by 11%) and by up to 1.3 in ZnO, though changes over 0.2 eV within a host all had the right sign. Ten widths in GaN were within 11% on average, but their order was unreliable.", "cross_sections": "Missed badly. 30 of 44 got a value. The 16 that release under three times their relaxation energy were off by a median factor of 10, and by up to 10⁵. The other 14 were off by a median factor of about 6,000, and by up to 10¹⁰ or more, nearly all too low, as were all 7 at attractive centres.", "barriers": "Missed. The cross-sections' own had a value for only 11, which missed by 0.02 eV on average, or as much as their size. Of the 16 classical barriers on the curves, 8 were under 0.1 eV, and the rest were 0.12 to 2.3 eV. So a high barrier or a small cross-section here doesn't show that the real capture is slow."}, "known_error": "A random sample, of 69 levels of 25 defects, was repeated in HSE06 in a cell about twice as large, at one k-point. In gaps over 2 eV the levels moved by 0.3% of the gap on average, the relaxation energies by 1.5% of their mean and the barriers by 5% of theirs. In narrower gaps those were 1.3%, 7% and 27%, the last mostly in a few cases. Cross-sections typically moved under twofold, but at worst by over 10⁵ (in Ge). By the later, fuller set of those repeats, about one in nine distances between the minima, and one in seven Huang–Rhys factors, moved by 10% or more. Searching 26 crossings in all coordinates changed their barriers by about 20% of their mean, and lowered 5 by over 0.1 eV. In a small cell, VASP's HSE06 repeated 172 sums of the two relaxation energies to 0.3% of their mean in the wider gaps, and to 0.5% in the narrower. In one more it ended in another electronic state, and was 55% higher. A barrier that rests on an extended curve is rough. Searching 47 defects again, with three times the random moves, found a state that was over 0.1 eV lower at 5 of their 154 stable charges (3%), all in oxides.", "definitions": "Q is the mass-weighted distance along the straight line from the higher charge's minimum (x = 0) to the lower's (x = 1). A charge's relaxation energy is its energy at the other's structure above its own minimum. Its phonon energy is from the cell's curvature along Q about that minimum, and its Huang–Rhys factor counts the phonons in its relaxation. A barrier on the curves is the least classical energy at which the two states meet, with the carrier at its band's edge. Tunnelling or a crossing off the line can make a real activation energy far lower, and a repulsive centre's field adds to it. Marcus's is (released − λ)²/4λ, for the mean relaxation energy λ, where the two are within twofold. A capture is inverted if it releases more than the final charge's relaxation energy. Light's energies are vertical ones, between the level and that band's edge. They're given where they lie in the gap and both charges keep the carrier on the defect, and don't show that it glows. A width is at half height, for a Gaussian. It takes one vibration along the line for all those in the cell, and so is narrower than they would give wherever soft and stiff ones both take part. A cross-section is for direct capture by many phonons alone, into one final structure, and is the coefficient over √(3kT/m), with the density-of-states mass. It leaves out capture through excited or hydrogen-like states, other vibrations, Auger capture and light, so a real one can be far larger. The carrier is taken to be in its band, though many oxides trap holes by themselves. A host's atom between the sites, with an empty site beside it, has sometimes just swung aside by about 1 Å, with its bonds whole. A small v is a vacancy.", "notes_with_values_in_HSE06_unless_they_name_another_method": ["Some of these results are doubtful; see the notes after them."], "band_gap_eV": {"HSE06": 1.09, "DD-r²SCAN": 1.1, "HISS": 1.35, "r²SCAN": 0.77}, "level_above_valence_band_eV": {"HSE06": 0.88, "DD-r²SCAN": 0.86, "HISS": 1.07, "r²SCAN": 0.72}, "distance_between_the_minima_u½Å": {"HSE06": 1.97, "DD-r²SCAN": 2.57, "HISS": 2.06, "r²SCAN": 1.83}, "longest_move_of_an_atom_Å": {"HSE06": 0.09, "DD-r²SCAN": 0.12, "HISS": 0.07, "r²SCAN": 0.08}, "states": [{"charge": -1, "net_spin_μB": 2, "structure_in_HSE06": "One Ag lies on a 4-fold site of Si, with 4 Ge at 2.45 to 2.51 Å.", "relaxation_energy_eV": {"HSE06": 0.11, "DD-r²SCAN": 0.09, "HISS": 0.12, "r²SCAN": 0.06}, "phonon_energy_meV": {"HSE06": 16, "DD-r²SCAN": 13, "HISS": 16, "r²SCAN": 11}, "Huang_Rhys_factor": {"HSE06": 7.0, "DD-r²SCAN": 7.1, "HISS": 8.0, "r²SCAN": 5.7}}, {"charge": -2, "net_spin_μB": 1, "structure_in_HSE06": "One Ag lies on a 4-fold site of Si, with 4 Ge at 2.45 to 2.48 Å.", "relaxation_energy_eV": {"HSE06": 0.1, "DD-r²SCAN": 0.1, "HISS": 0.13, "r²SCAN": 0.07}, "phonon_energy_meV": {"HSE06": 15, "DD-r²SCAN": 13, "HISS": 16, "r²SCAN": 14}, "Huang_Rhys_factor": {"HSE06": 6.9, "DD-r²SCAN": 8.0, "HISS": 7.9, "r²SCAN": 5.2}}], "electron_capture": {"reaction": "Ag_Si(-1) + e⁻ → Ag_Si(-2)", "centre": "repulsive", "energy_released_eV": {"HSE06": 0.21, "DD-r²SCAN": 0.24, "HISS": 0.28, "r²SCAN": 0.06}, "barrier_rests_on_an_extended_curve_in": "HSE06, DD-r²SCAN and HISS", "barrier_on_the_curves_eV": {"HSE06": 0.03, "DD-r²SCAN": 0.09, "HISS": 0.05, "r²SCAN": 0.0}, "Marcus's_barrier_eV": {"HSE06": 0.03, "DD-r²SCAN": 0.05, "HISS": 0.05, "r²SCAN": 0.0}, "emitted_light_eV": {"HSE06": 0.11, "DD-r²SCAN": 0.13, "HISS": 0.16}, "its_width_at_0_K_eV": {"DD-r²SCAN": 0.06, "HISS": 0.1}, "absorbed_light_that_frees_the_carrier_eV": {"HSE06": 0.32, "DD-r²SCAN": 0.33, "HISS": 0.41, "r²SCAN": 0.12}, "direct_multiphonon_cross_section_at_300_K_cm²": {"HSE06": 2.5e-18, "DD-r²SCAN": 1.6e-18, "HISS": 1.7e-18, "r²SCAN": 3.4e-19}, "its_range_among_the_hybrids_in_decades": 0.2, "in_HSE06": {"coupling_eV_per_u½Å": 0.0038, "coupling_taken_at": "Ag_Si(-1)", "Sommerfeld_factor_at_300_K": 0.045, "coefficient_at_300_K_cm³_per_s": 5.1e-11, "cross_section_cm²": {"150 K": 5.8e-19, "450 K": 4.3e-18}, "its_activation_energy_near_300_K_eV": 0.04}}, "hole_capture": {"reaction": "Ag_Si(-2) + h⁺ → Ag_Si(-1)", "centre": "attractive", "energy_released_eV": {"HSE06": 0.88, "DD-r²SCAN": 0.86, "HISS": 1.07, "r²SCAN": 0.72}, "barrier_rests_on_an_extended_curve_in": "HSE06, DD-r²SCAN and HISS", "barrier_on_the_curves_eV": {"HSE06": 1.45, "DD-r²SCAN": 1.72, "HISS": 1.93, "r²SCAN": "not found, as too few points count"}, "Marcus's_barrier_eV": {"HSE06": 1.39, "DD-r²SCAN": 1.52, "HISS": 1.76, "r²SCAN": 1.59}, "emitted_light_eV": {"HSE06": 0.77, "DD-r²SCAN": 0.77, "HISS": 0.94, "r²SCAN": 0.66}, "its_width_at_0_K_eV": {"HSE06": 0.09, "HISS": 0.1, "r²SCAN": 0.06}, "absorbed_light_that_frees_the_carrier_eV": {"HSE06": 0.98, "DD-r²SCAN": 0.96, "HISS": 1.19}, "doubts_on_the_cross_section": "In HSE06 the capture releases over three times its relaxation energy, where one vibration gives far too little, and other routes usually take over. An attractive centre often captures much faster through its hydrogen-like states.", "direct_multiphonon_cross_section_at_300_K_cm²": {"HSE06": "under 1e-24", "DD-r²SCAN": "under 1e-24", "HISS": "under 1e-24"}, "in_HSE06": {"coupling_eV_per_u½Å": 0.014, "coupling_taken_at": "Ag_Si(-1)", "Sommerfeld_factor_at_300_K": 11.0}}, "agreement_between_methods": {"the_level_lies": {"in the gap's upper half": "HSE06, DD-r²SCAN, HISS and r²SCAN"}, "the_lower_barrier_on_the_curves_is": {"the electron's": "HSE06, DD-r²SCAN and HISS"}, "the_electron's_capture_is": {"inverted": "HSE06, DD-r²SCAN and HISS", "not inverted": "r²SCAN"}, "the_hole's_capture_is": {"inverted": "HSE06, DD-r²SCAN, HISS and r²SCAN"}, "range_of_λ_among_the_hybrids_as_percent_of_its_mean": 27}, "atoms_in_HSE06": {"orbital_that_takes_the_carrier": "By Löwdin's projections at x = 0.5 and one k-point, which can make like atoms differ, it has 32% on Ge2 (mostly p), 15% on Ge4 (mostly p) and 7% on Ag1 (mostly d), and 10% on the half of the atoms that is furthest from the defect.", "bonds_and_near_distances_that_change_most_Å_from_-1_to_-2": ["Ge2–Ag1 2.503 → 2.447", "Ge4–Ag1 2.507 → 2.472", "Ge3–Ag1 2.506 → 2.476", "Ge4–Si2 2.389 → 2.363", "Si1–Ge2 2.390 → 2.363", "Si1–Ge5 2.406 → 2.381"], "columns": "atom | place at x = 0, in Å from the defect's middle | move to x = 1, in Å | moments at x = 0 and 1, in μB", "nearest_atoms": ["Ag1 | 0.00 0.00 0.00 | -0.03 -0.01 -0.03 | 0.31 0.16", "Ge1 | 1.42 -1.41 1.42 | -0.02 0.02 -0.01 | 0.03 0.01", "Ge2 | -1.49 -1.35 -1.49 | 0.04 -0.04 0.02 | 0.23 0.01", "Ge3 | 1.35 1.49 -1.49 | -0.01 0.03 0.08 | 0.24 0.17", "Ge4 | -1.49 1.49 1.36 | 0.09 0.03 0.00 | 0.24 0.16", "Si1 | -0.04 -2.73 -2.79 | -0.04 -0.04 -0.02 | 0.04 0.01", "Si2 | -0.04 2.79 2.73 | 0.00 0.04 0.03 | 0.04 0.01", "Si3 | -2.84 0.04 -2.84 | 0.02 -0.06 0.02 | 0.02 0.00", "Ge5 | -1.41 -4.13 -4.19 | 0.00 -0.03 -0.03 | 0.03 0.00"]}, "curves_in_HSE06": {"columns": "x | Q in u½Å | the cell's energy in eV above its own minimum, of Ag_Si(-1) | of Ag_Si(-2). Brackets mark a point that the curve leaves out, as one charge's electrons are changing their state there or before it, and a dash one that wasn't obtained.", "points": ["-4.91 | -9.69 | 2.583 | –", "-3.56 | -7.02 | 1.390 | –", "-2.31 | -4.57 | 0.596 | –", "-1.12 | -2.21 | 0.141 | (0.283)", "0.00 | 0.00 | 0.000 | 0.104", "0.25 | 0.49 | 0.007 | 0.059", "0.50 | 0.99 | 0.028 | 0.027", "0.75 | 1.48 | 0.062 | 0.007", "1.00 | 1.97 | 0.109 | 0.000", "2.15 | 4.24 | (0.279) | 0.142", "3.35 | 6.61 | – | 0.601", "4.58 | 9.04 | – | 1.398", "5.89 | 11.62 | – | 2.594"]}, "host_crystal": {"primitive_cell_Å": ["2.7734 -2.7734 0.0000", "-2.7734 0.0000 -2.7734", "2.7734 2.7734 0.0000"], "supercell_matrix": [[3, 6, 3], [3, 0, 3], [3, 0, -3]], "nearest_image_Å": 16.6, "means_over_directions_in_HSE06": {"optical_permittivity": 12.37, "static_permittivity": 12.4}, "masses_of_one_band_and_valley_in_HSE06": {"electron": {"density_of_states": 0.33, "harmonic_mean": 0.26}, "hole": {"density_of_states": 0.46, "harmonic_mean": 0.16}}}, "notes_on_the_results": {"notes_with_values_in_HSE06_unless_they_name_another_method": ["Ag_Si(-1) has parallel spins that are shared among several atoms, which a hybrid's single determinant may favour too much.", "In the search for starts Ag_Si(-1) had another spin within 0.1 eV, so its spin is undecided.", "In DD-r²SCAN the carrier changes its orbital on the defect between the minima. The curves keep to one orbital, so barriers beyond that change are less sure."]}, "run_times": ["HSE06 relaxation and search for lower electronic states in our DFT code, 3 runs (216 atoms): 44 to 86 s each on one H100.", "HSE06 in our DFT code: both charges' relaxations, the points of both curves, and the searches for lower electronic states (216 atoms): 439 s on one H100.", "HSE06 relaxation of the perfect supercell, and band edges in the primitive cell, in our DFT code (216 atoms): 20 s on one H200.", "HSE06 electron–phonon couplings with the band edges in our DFT code (216 atoms): 226 s on one H100.", "DD-r²SCAN in our DFT code: both charges' relaxations, the points of both curves, and the searches for lower electronic states (216 atoms): 1,059 s on one H100.", "DD-r²SCAN relaxation of the perfect supercell, and band edges in the primitive cell, in our DFT code (216 atoms): 20 s on one H100.", "HISS in our DFT code: both charges' relaxations, the points of both curves, and the searches for lower electronic states (216 atoms): 669 s on one H100.", "HISS relaxation of the perfect supercell, and band edges in the primitive cell, in our DFT code (216 atoms): 24 s on one H200.", "r²SCAN in our DFT code: both charges' relaxations, the points of both curves, and the searches for lower electronic states (216 atoms): 5,904 s on 32 vCPUs (Intel Xeon).", "r²SCAN relaxation of the perfect supercell, and band edges in the primitive cell, in our DFT code (216 atoms): 84 s on 32 vCPUs (Intel Xeon)."]}